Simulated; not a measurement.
{"formula": "TlInP2Se6", "space_group": "P-1", "property": "an insulator's gap by self-consistent GW, with excitons in the screening", "method": {"name": "QSGW with the vertex, starting from the crystal as relaxed in r²SCAN+rVV10", "program": "Our DFT code; VASP 6.6.1", "in_general": "Quasiparticle self-consistent GW, with a vertex that adds the attraction between electrons and holes to its screening, and so removes most of plain QSGW's excess. A like method missed measured gaps by 0.3 eV on average over 101 crystals (Großmann and colleagues, 2025). Spin–orbit coupling and phonons, which both narrow gaps, are left out. Our DFT code calculates the first step and VASP the further cycles. Our own scripts extrapolate the first step in plane waves and k-points, add the cycles' change, corrected for their coarse mesh, and interpolate onto denser bands."}, "structure": {"cell": {"a": 6.47, "b": 7.585, "c": 12.169, "alpha": 100.61, "beta": 93.65, "gamma": 113.3}, "sites": [["Tl", "2i", 0.185, 0.3244, 0.0385], ["In", "2i", 0.293, 0.0689, 0.5919], ["P", "2i", 0.0689, 0.6562, 0.2958], ["P", "2i", 0.1996, 0.9485, 0.2458], ["Se", "2i", 0.0545, 0.2848, 0.5383], ["Se", "2i", 0.0944, 0.9788, 0.7758], ["Se", "2i", 0.2003, 0.5556, 0.8321], ["Se", "2i", 0.3292, 0.9146, 0.0897], ["Se", "2i", 0.3585, 0.5775, 0.3152], ["Se", "2i", 0.4685, 0.1587, 0.3898]], "relaxed_in": "r²SCAN+rVV10", "starting_structure": "a measured one from the Crystallography Open Database"}, "values": {"band_gap_by_QSGW_with_the_vertex_in_eV": null, "least_direct_gap_by_QSGW_with_the_vertex_in_eV": null}, "notes_on_the_results": {"notes": ["QSGW with the vertex: no result. The GW run didn't finish.", "Its first step, G₀W₀ from HSE06 by our DFT code, gives a gap of 2.65 eV without spin–orbit coupling, with a numerical error of about ±0.07 eV. Spin–orbit coupling on In and Tl can narrow the gap by tenths of an eV or more where their p or d states form a band edge, above all a degenerate one."]}, "run_times": {"this_calculation": ["Our DFT code, G₀W₀@HSE06 quasiparticle energies with their ground state (20 atoms, 6 k-points, 1,342 bands, 100 eV screening cutoff): 2.2 min on 16 vCPUs (Intel Xeon).", "Our DFT code, G₀W₀@HSE06 quasiparticle energies with their ground state (20 atoms, 12 k-points, 1,342 bands, 100 eV screening cutoff): 62 s on 60 vCPUs (AMD EPYC).", "Our DFT code, G₀W₀@r²SCAN quasiparticle energies with their ground state, 2 runs (20 atoms, 2 k-points): 36 s (1,342 bands, 100 eV screening cutoff) and 52 s (1,450 bands, 105 eV screening cutoff) on 4 vCPUs (AMD EPYC).", "Our DFT code, G₀W₀@r²SCAN quasiparticle energies with their ground state (20 atoms, 2 k-points, 2,713 bands, 165 eV screening cutoff): 54 s on 16 vCPUs (AMD EPYC).", "Our DFT code, G₀W₀@r²SCAN quasiparticle energies with their ground state (20 atoms, 2 k-points, 5,221 bands, 260 eV screening cutoff): 2.2 min on 60 vCPUs (AMD EPYC).", "Our DFT code, r²SCAN+rVV10 single point with band energies (20 atoms, 18 k-points, bands at 7 k-points): 19 s on 16 vCPUs (Intel Xeon)."]}}